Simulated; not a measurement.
{"formula": "Cu3VS4", "space_group": "P-43m", "property": "the optical frequencies, with the atoms that move in each", "method": {"name": "lattice dynamics at Γ, starting from the crystal as relaxed in revTPSS", "program": "VASP 6.6.1", "run_in": "revTPSS", "as_run": ["VASP calculated the vibrations at Γ from displacements in revTPSS, for the relaxed crystal."], "in_general": "The harmonic frequencies at the zone centre of the primitive cell are calculated in the ground state's own method and magnetic order, for a metal or an insulator. They leave out the longitudinal shift, anharmonicity and the rest of the zone, so they can't show that a crystal is stable. Against 15 or more crystals' measurements, r²SCAN's and HSE06's highest frequency was typically 2 or 3% off, more if soft. Our DFT code gives the force constants, or VASP the forces on displaced atoms, from which our own scripts take them. The scripts impose the crystal's symmetry and the acoustic sum rule, and find the modes."}, "notes": ["VASP calculated the vibrations at Γ from displacements in revTPSS, for the relaxed crystal."], "structure": {"cell": {"a": 5.355}, "sites": [["Cu", "3c", 0, 0.5, 0.5], ["V", "1b", 0.5, 0.5, 0.5], ["S", "4e", 0.2611, 0.2611, 0.2611]], "relaxed_in": "revTPSS", "starting_structure": "a measured one from the Crystallography Open Database"}, "values": {"lowest_optical_vibration_at_Γ_in_cm⁻¹": 88, "highest_vibration_at_Γ_without_the_longitudinal_shift_in_cm⁻¹": 444}, "notes_on_the_results": {"notes": ["Optical vibrations at Γ in cm⁻¹, each with the element that has the largest share of its kinetic energy: 88 (×3, 83% Cu), 159 (×3, 93% Cu), 210 (×3, 36% S), 274 (×3, 83% S), 291 (×3, 81% S), 308 (×2, 100% S), 384 (100% S), 444 (×3, 50% V). In a polar crystal these are the transverse frequencies.", "Each element's frequency in cm⁻¹, if one of its atoms moved in every primitive cell, all in step, with the other atoms held, as a root mean square over sites and directions: Cu 162, V 339 and S 297. The root mean square of all the frequencies at Γ, with the three acoustic ones as zero, is 261 cm⁻¹."]}, "run_times": {"this_calculation": ["VASP, revTPSS forces in one displaced cell for Γ phonons, 5 runs (8 atoms, 128 k-points): 66 s to 2.3 min each on 16 vCPUs, summing to 9.0 min."]}}